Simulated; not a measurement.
{"formula": "TmAu3", "space_group": "Pmmn", "property": "relaxed structure and ground state", "method": {"name": "vdW-DF3-opt2", "program": "VASP 6.6.1", "in_general": "The crystal is relaxed with density functional theory in VASP, a plane-wave PAW code, using vdW-DF3-opt2, a nonlocal van der Waals functional, with spin. DFT starts from a learned potential's guess (PET-MAD or PET-OMat) where that lies near the starting structure, and from the starting structure too where the guess goes far. A few collinear magnetic orders are tried wherever a moment survives, and the relaxation keeps the starting symmetry unless such an order lowers it. All this is at 0 K, for perfectly ordered crystals, without zero-point energy, spin–orbit coupling or a Hubbard U. VASP gives the energies, forces and stresses, and our own optimiser moves the atoms and the cell, with the stress corrected for the finite cutoff.", "caveats": ["Holding 4f in the core can leave false steps in formation energy against La and Lu, which keep it in the valence. We haven't measured them in vdW-DF3-opt2. A frozen 4f shell overstates the lanthanides' contraction. In our r²SCAN tests against measured cells, insulators' volumes were typically 2% too large with Pr or Nd and 1 to 2% too small with Dy to Tm, against 0.5% too large with Y, La or Lu.", "Our PAW files hold the 4f electrons of Tm in the core, as those of a trivalent ion, so its 4f moments and levels are left out unless a method treats that shell by name."]}, "notes": ["Tm is calculated as trivalent, with its 4f electrons held in the core, so their moment and levels are left out.", "Holding 4f in the core can leave false steps in formation energy against La and Lu, which keep it in the valence. We haven't measured them in vdW-DF3-opt2. A frozen 4f shell overstates the lanthanides' contraction. In our r²SCAN tests against measured cells, insulators' volumes were typically 2% too large with Pr or Nd and 1 to 2% too small with Dy to Tm, against 0.5% too large with Y, La or Lu."], "values": {"volume_Å3_per_atom": 19.08, "density_g_per_cm3": 16.53, "formation_energy_eV_per_atom": -0.772, "band_gap_eV": 0.0, "magnetic_order_without_4f_moments": "none"}, "structure": {"origin_choice": 2, "cell": {"a": 4.963, "b": 6.046, "c": 5.088}, "sites": [["Tm", "2a", 0.25, 0.25, 0.1568], ["Au", "2b", 0.25, 0.75, 0.1628], ["Au", "4e", 0.25, 0.505, 0.662]], "relaxed_in": "vdW-DF3-opt2", "starting_structure": "a calculated one from the Materials Project", "before_relaxation": {"space_group": "Pmmn", "origin_choice": 2, "cell": {"a": 4.958, "b": 6.078, "c": 5.097}, "sites": [["Tm", "2a", 0.25, 0.25, 0.1543], ["Au", "2b", 0.25, 0.75, 0.1644], ["Au", "4e", 0.25, 0.5051, 0.6612]]}}, "notes_on_the_results": {"notes": ["Relaxed TmAu₃: space group Pmmn, 8 atoms in the primitive cell, 19.08 Å³ per atom, 16.53 g/cm³", "Neighbours: Tm has 12 Au at 2.95 to 3.03 Å [anticuboctahedron]. Au1 has 8 Au (2 at 2.94, 2 at 2.95 and 4 at 3.05 Å) and 4 Tm (2 at 2.97 and 2 at 3.02 Å) [anticuboctahedron]. Au2 has 8 Au at 2.94 to 3.08 Å and 4 Tm (1 at 2.95, 1 at 3.00 and 2 at 3.03 Å) [anticuboctahedron].", "Formation energy: −0.772 eV per atom, from hcp Tm (space group P6_3/mmc) and fcc Au (space group Fm-3m).", "Magnetism: no moments. No lower state came from starting with parallel spins. Tm's 4f moment is left out, since its 4f electrons are held in the core.", "Band gap (vdW-DF3-opt2): none, so it is a metal. The density of states at the Fermi level, averaged over about 0.1 eV, is 0.33 per eV per atom."]}, "run_times": {"this_calculation": ["The learned potential PET-OMat, first guess at the structure, which DFT may not use (8 atoms): 9 s on 4 vCPUs (AMD EPYC).", "VASP, vdW-DF3-opt2 single point, 4 runs (8 atoms): from 42 s (36 k-points, spin-polarised, light settings) to 2.3 min (300 k-points) on 16 vCPUs (AMD EPYC), summing to 6.4 min.", "The learned potential PET-OMat, finite-difference Hessian to precondition DFT's relaxation, 2 runs (8 atoms): 9 to 10 s each on 4 vCPUs (AMD EPYC).", "VASP, vdW-DF3-opt2 relaxation, 2 runs (8 atoms): 4.2 min (120 k-points, 5 steps) and 5.2 min (300 k-points, 3 steps) on 16 vCPUs (AMD EPYC).", "VASP, vdW-DF3-opt2 single point with band energies (8 atoms, 300 k-points, bands at 170 k-points): 3.2 min on 16 vCPUs (Intel Xeon).", "Together these used 5.1 vCPU-hours."]}}